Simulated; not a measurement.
{"formula": "Y11Cu4In9", "space_group": "Cmmm", "property": "relaxed structure and formation energy", "method": {"name": "r²SCAN", "program": "dft", "known_error": "On alloys and other crystals with few anions or none in our tests, it missed measured formation enthalpies by 0.05 eV per atom and volumes by 1.5% on average. Its competing phases and elements may have used any of our builds. Put on one zero, their energies agreed within 0.13 meV per atom in nine of ten, but about one magnetic run in fifty ended in another state."}, "notes": ["A learned potential took the relaxation's first steps, and DFT finished it. No distortion of lower symmetry was looked for, except any that an order of spins or orbitals brings, so the crystal may be unstable against one.", "The hull is built from a list of measured and predicted phases of these elements, in the same method. Most of those were relaxed by a learned potential and then loosely by DFT, which in a few left the potential's cell as it was.", "In our tests the cohesive energies of 22 transition metals missed by 0.4 eV per atom on average, and a compound carries its elements' errors in proportion.", "The states at the Fermi level are averaged over about 0.1 eV.", "A label such as Y1 counts that element's sites, in the structure's order.", "The formation energy is relative to hcp Y (ferromagnetic in r²SCAN, unlike the real metal; the moments lower that metal by about 40 meV per Y atom), fcc Cu and tetragonal In.", "Our list of phases has no other structure of this formula, so none was compared."], "caution": "Some of these results are doubtful; see the notes after them.", "structure": {"cell": {"a": 14.415, "b": 21.69, "c": 3.713}, "sites": [["Y", "2a", 0, 0, 0], ["Y", "4g", 0.3082, 0, 0], ["Y", "4i", 0, 0.162, 0], ["Y", "4i", 0, 0.3721, 0], ["Y", "8p", 0.244, 0.1706, 0], ["Cu", "8q", 0.1503, 0.4002, 0.5], ["In", "2c", 0.5, 0, 0.5], ["In", "8q", 0.1057, 0.2637, 0.5], ["In", "8q", 0.1465, 0.0718, 0.5]], "relaxed_in": "r²SCAN", "before_relaxation": {"source": "a calculated one from the Alexandria database", "space_group": "Cmmm", "cell": {"a": 14.52, "b": 21.846, "c": 3.714}, "sites": [["Y", "2a", 0, 0, 0], ["Y", "4g", 0.308, 0, 0], ["Y", "4i", 0, 0.1613, 0], ["Y", "4i", 0, 0.372, 0], ["Y", "8p", 0.2436, 0.171, 0], ["Cu", "8q", 0.1502, 0.4002, 0.5], ["In", "2c", 0.5, 0, 0.5], ["In", "8q", 0.1059, 0.263, 0.5], ["In", "8q", 0.1459, 0.0721, 0.5]]}}, "values": {"formation_energy_eV_per_atom": -0.546, "energy_above_hull_meV_per_atom": 3, "cohesive_energy_eV_per_atom": 3.98, "band_gap_eV": 0.0, "states_at_fermi_level_per_eV_per_atom": 0.62, "unenhanced_sommerfeld_coefficient_mJ_per_K2_per_mol_of_atoms": 1.46, "density_g_per_cm3": 6.48, "volume_Å3_per_atom": 24.18, "magnetic_order": "none", "kind_of_order_is_decided_in_this_method": false, "list_of_orders": [{"order": "parallel spins", "energy_meV_per_magnetic_atom": -3.5}, {"order": "no moments", "energy_meV_per_magnetic_atom": 0}], "dimensions_of_bonding": 3, "is_polar": false, "nearest_neighbours_Å": {"Y–Cu": 2.85, "Cu–In": 2.99, "Y–In": 3.17}, "neighbours": {"Y1": "8 In at 3.21 Å and 4 Y (2 at 3.51 and 2 at 3.71 Å) [cuboctahedron]", "Y2 and Y4": "4 Cu at 2.91 to 2.92 Å and 6 In at 3.33 to 3.36 Å", "Y3": "8 In (4 at 3.26 and 4 at 3.42 Å) and 5 Y (1 at 3.51, 2 at 3.52 and 2 at 3.71 Å)", "Y5": "2 Cu at 2.85 Å (81° apart), 6 In (2 at 3.17, 2 at 3.19 and 2 at 3.39 Å) and 2 Y at 3.45 and 3.52 Å", "Cu": "6 Y (2 at 2.85, 2 at 2.91 and 2 at 2.92 Å) and 3 In (1 at 2.99, 1 at 3.03 and 1 at 3.06 Å)", "In1": "4 Cu at 3.06 Å, 8 Y (4 at 3.33 and 4 at 3.34 Å) and 2 In at 3.71 Å", "In2 and In3": "1 Cu at 2.99 to 3.03 Å, 3 In (1 at 3.05 to 3.12 and 2 at 3.71 Å) and 8 Y at 3.17 to 3.42 Å"}, "shortest_distances_of_other_pairs_Å": {"Cu–Cu": 3.71}, "lowest_mixture_of_other_formulas": [{"formula": "YCuIn", "space_group": "P-62m", "share_of_atoms": 0.5, "formation_energy_eV_per_atom": -0.5, "structure_is_from": "the Materials Project"}, {"formula": "Y3In2", "space_group": "I4/mcm", "share_of_atoms": 0.417, "formation_energy_eV_per_atom": -0.592, "structure_is_by_analogy": true}, {"formula": "YIn", "space_group": "Cmcm", "share_of_atoms": 0.083, "formation_energy_eV_per_atom": -0.621, "structure_is_by_analogy": true}], "energy_above_that_mixture_meV_per_atom": 3}, "notes_on_the_results": {"notes": ["The YIn in the mixture lies 17 meV per atom below a measured form, which is in space group Pm-3m (COD 1539397).", "The relaxed crystal is itself among the listed phases, one from Alexandria.", "The magnetic order is undecided, since the lowest states are too close to rank with confidence. One of them has a net moment of 0.5 μB per formula unit, and the values are for another.", "This is the lowest state found from eight collinear starts. The list's distances and energies, per magnetic atom, are from rougher runs with fewer k-points, on the structure relaxed from parallel spins. The differences below zero are too small for those runs to tell, and the lowest had no final run. The atoms that count as magnetic here are 2/11 of the Y."]}, "run_times": {"relaxation_and_ground_state": ["The learned potential PET-MAD, first guess at the structure, which DFT may not use (24 atoms): 15 s on 4 vCPUs (AMD EPYC).", "r²SCAN single point (24 atoms, 24 k-points, spin-polarised): 2.1 min on 4 vCPUs (Intel Xeon).", "r²SCAN single point, 12 runs: from 7 s (24 atoms, 64 k-points, light settings) to 5.0 min (48 atoms, 45 k-points, spin-polarised, light settings) on 16 vCPUs, summing to 10 min.", "r²SCAN relaxation (24 atoms, 64 k-points, 4 steps): 15 s on 16 vCPUs (AMD EPYC).", "r²SCAN single point with band energies (24 atoms, 99 k-points, bands at 100 k-points): 30 s on 16 vCPUs (AMD EPYC).", "Together these used 3.1 vCPU-hours."]}}